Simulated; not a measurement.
{"series": "Ions by the loss of Me from MMe2F, in the gas", "what_changes": "the central atom, M", "about": "These values are gathered from the members' own records, and the series may have further members that aren't given here. A pair of members is compared in the methods that have both. The methods disagree on it if two put it in opposite orders, each by more than any stated margin, and it's otherwise too close to tell if one is within that margin. Signs are counted likewise. A percentage is null where the mean size is within the margin. Agreement between methods doesn't show that they're right.", "quantities": [{"quantity": "the threshold at 0 K of dissociative attachment, with the electron on what is lost, in eV", "methods_and_checks": ["A threshold is the least energy that an electron has to bring for the parts at rest, with no barrier or resonance calculated, and a negative one means that the step gives out energy. Single points in PySCF, in a triple-zeta basis with diffuse functions (quadruple zeta for CCSD(T)), on ωB97X-D3(BJ) structures, with a shared spin–orbit shift and, unless the value is vertical, zero-point energy. A member may never have been made. Each ion has the lowest form that any start reached. Other isomers weren't searched for, and may lie lower. Thresholds of attachment aren't checked against measurements."], "members": [{"member": "e⁻ + BMe2F → BMeF + CH3⁻", "ωB97M-V": 4.54, "PBE0-D3(BJ)": 4.48, "r²SCAN-D4": 4.32, "B2GP-PLYP-D3(BJ)": 4.48, "CCSD(T)": 4.45}, {"member": "e⁻ + AlMe2F → AlMeF + CH3⁻", "ωB97M-V": 3.6, "PBE0-D3(BJ)": 3.49, "r²SCAN-D4": 3.41, "B2GP-PLYP-D3(BJ)": 3.53, "CCSD(T)": 3.51}, {"member": "e⁻ + GaMe2F → GaMeF + CH3⁻", "ωB97M-V": 3.15, "PBE0-D3(BJ)": 3.18, "r²SCAN-D4": 3.08, "B2GP-PLYP-D3(BJ)": 3.21, "CCSD(T)": 3.19}, {"member": "e⁻ + InMe2F → InMeF + CH3⁻", "ωB97M-V": 2.65, "PBE0-D3(BJ)": 2.63, "r²SCAN-D4": 2.5, "B2GP-PLYP-D3(BJ)": 2.63, "CCSD(T)": 2.62}, {"member": "e⁻ + SiMe2F → SiMeF + CH3⁻", "ωB97M-V": 2.16, "PBE0-D3(BJ)": 2.57, "r²SCAN-D4": 2.61, "B2GP-PLYP-D3(BJ)": 2.4, "CCSD(T)": 2.25}, {"member": "e⁻ + GeMe2F → GeMeF + CH3⁻", "ωB97M-V": 1.53, "PBE0-D3(BJ)": 1.78, "r²SCAN-D4": 1.77, "B2GP-PLYP-D3(BJ)": 1.68, "CCSD(T)": 1.57}, {"member": "e⁻ + SnMe2F → SnMeF + CH3⁻", "ωB97M-V": 1.26, "PBE0-D3(BJ)": 1.42, "r²SCAN-D4": 1.4, "B2GP-PLYP-D3(BJ)": 1.27, "CCSD(T)": 1.22}], "agreement": {"margin": 0.05, "all methods": {"on_each_member's_sign": {"agree": 7, "disagree": 0}, "on_each_pair's_order": {"agree": 20, "disagree": 1}}, "PBE0-D3(BJ) against ωB97M-V": {"on_each_member's_sign": {"agree": 7, "disagree": 0}, "on_each_pair's_order": {"agree": 21, "disagree": 0}, "mean_difference": 0.0943, "mean_absolute_difference_as_percent_of_the_mean_size": 5.5, "mean_absolute_difference_in_changes_between_members_as_percent_of_their_mean_size": 15.8}, "r²SCAN-D4 against ωB97M-V": {"on_each_member's_sign": {"agree": 7, "disagree": 0}, "on_each_pair's_order": {"agree": 20, "disagree": 1}, "mean_difference": 0.0286, "mean_absolute_difference_as_percent_of_the_mean_size": 7.7, "mean_absolute_difference_in_changes_between_members_as_percent_of_their_mean_size": 21.1}, "B2GP-PLYP-D3(BJ) against ωB97M-V": {"on_each_member's_sign": {"agree": 7, "disagree": 0}, "on_each_pair's_order": {"agree": 21, "disagree": 0}, "mean_difference": 0.0443, "mean_absolute_difference_as_percent_of_the_mean_size": 3.2, "mean_absolute_difference_in_changes_between_members_as_percent_of_their_mean_size": 9.6}, "CCSD(T) against ωB97M-V": {"on_each_member's_sign": {"agree": 7, "disagree": 0}, "on_each_pair's_order": {"agree": 21, "disagree": 0}, "mean_difference": -0.0114, "mean_absolute_difference_as_percent_of_the_mean_size": 2.2, "mean_absolute_difference_in_changes_between_members_as_percent_of_their_mean_size": 5.9}}}, {"quantity": "the threshold at 0 K of dissociative ionisation, in eV", "methods_and_checks": ["A threshold is the least energy that an electron has to bring for the parts at rest, with no barrier or resonance calculated, and a negative one means that the step gives out energy. Single points in PySCF, in a triple-zeta basis with diffuse functions (quadruple zeta for CCSD(T)), on ωB97X-D3(BJ) structures, with a shared spin–orbit shift and, unless the value is vertical, zero-point energy. A member may never have been made. Each ion has the lowest form that any start reached. Other isomers weren't searched for, and may lie lower. The check that follows covers only the members that are marked as within it. On 16 measured thresholds of dissociative ionisation (of halomethanes, three hydrides and three carbonyls), ωB97M-V is off by a mean of 0.25 eV (2.1%), which passes the limit of 3% that was set beforehand, as do its trends."], "members": [{"member": "e⁻ + BMe2F → BMeF⁺ + CH3 + 2 e⁻", "ωB97M-V": 11.37, "PBE0-D3(BJ)": 11.4, "r²SCAN-D4": 11.23, "B2GP-PLYP-D3(BJ)": 11.33, "CCSD(T)": 11.42}, {"member": "e⁻ + GaMe2F → GaMeF⁺ + CH3 + 2 e⁻", "ωB97M-V": 10.47, "PBE0-D3(BJ)": 10.41, "r²SCAN-D4": 10.34, "B2GP-PLYP-D3(BJ)": 10.42, "CCSD(T)": 10.55}, {"member": "e⁻ + InMe2F → InMeF⁺ + CH3 + 2 e⁻", "ωB97M-V": 9.85, "PBE0-D3(BJ)": 9.74, "r²SCAN-D4": 9.63, "B2GP-PLYP-D3(BJ)": 9.77, "CCSD(T)": 9.88}, {"member": "e⁻ + SiMe2F → SiMeF⁺ + CH3 + 2 e⁻", "ωB97M-V": 11.01, "PBE0-D3(BJ)": 11.13, "r²SCAN-D4": 11.01, "B2GP-PLYP-D3(BJ)": 11.04, "CCSD(T)": 11.16}, {"member": "e⁻ + GeMe2F → GeMeF⁺ + CH3 + 2 e⁻", "ωB97M-V": 10.6, "PBE0-D3(BJ)": 10.63, "r²SCAN-D4": 10.52, "B2GP-PLYP-D3(BJ)": 10.61, "CCSD(T)": 10.73}, {"member": "e⁻ + SnMe2F → SnMeF⁺ + CH3 + 2 e⁻", "ωB97M-V": 9.99, "PBE0-D3(BJ)": 9.91, "r²SCAN-D4": 9.77, "B2GP-PLYP-D3(BJ)": 9.86, "CCSD(T)": 10.0}], "agreement": {"margin": 0.05, "all methods": {"on_each_member's_sign": {"agree": 6, "disagree": 0}, "on_each_pair's_order": {"agree": 15, "disagree": 0}}, "PBE0-D3(BJ) against ωB97M-V": {"on_each_member's_sign": {"agree": 6, "disagree": 0}, "on_each_pair's_order": {"agree": 15, "disagree": 0}, "mean_difference": -0.0117, "mean_absolute_difference_as_percent_of_the_mean_size": 0.7, "mean_absolute_difference_in_changes_between_members_as_percent_of_their_mean_size": 14.6}, "r²SCAN-D4 against ωB97M-V": {"on_each_member's_sign": {"agree": 6, "disagree": 0}, "on_each_pair's_order": {"agree": 15, "disagree": 0}, "mean_difference": -0.132, "mean_absolute_difference_as_percent_of_the_mean_size": 1.2, "mean_absolute_difference_in_changes_between_members_as_percent_of_their_mean_size": 14.2}, "B2GP-PLYP-D3(BJ) against ωB97M-V": {"on_each_member's_sign": {"agree": 6, "disagree": 0}, "on_each_pair's_order": {"agree": 15, "disagree": 0}, "mean_difference": -0.0433, "mean_absolute_difference_as_percent_of_the_mean_size": 0.5, "mean_absolute_difference_in_changes_between_members_as_percent_of_their_mean_size": 10.0}, "CCSD(T) against ωB97M-V": {"on_each_member's_sign": {"agree": 6, "disagree": 0}, "on_each_pair's_order": {"agree": 15, "disagree": 0}, "mean_difference": 0.075, "mean_absolute_difference_as_percent_of_the_mean_size": 0.7, "mean_absolute_difference_in_changes_between_members_as_percent_of_their_mean_size": 9.5}}}, {"quantity": "the threshold at 0 K of dissociative attachment, with the electron on what remains, in eV", "methods_and_checks": ["A threshold is the least energy that an electron has to bring for the parts at rest, with no barrier or resonance calculated, and a negative one means that the step gives out energy. Single points in PySCF, in a triple-zeta basis with diffuse functions (quadruple zeta for CCSD(T)), on ωB97X-D3(BJ) structures, with a shared spin–orbit shift and, unless the value is vertical, zero-point energy. A member may never have been made. Each ion has the lowest form that any start reached. Other isomers weren't searched for, and may lie lower. Thresholds of attachment aren't checked against measurements."], "members": [{"member": "e⁻ + BMe2F → BMeF⁻ + CH3", "ωB97M-V": 4.19, "PBE0-D3(BJ)": 4.21, "r²SCAN-D4": 4.05, "B2GP-PLYP-D3(BJ)": 4.19, "CCSD(T)": 4.08}, {"member": "e⁻ + GaMe2F → GaMeF⁻ + CH3", "ωB97M-V": 1.55, "PBE0-D3(BJ)": 1.57, "r²SCAN-D4": 1.43, "B2GP-PLYP-D3(BJ)": 1.58, "CCSD(T)": 1.57}, {"member": "e⁻ + InMe2F → InMeF⁻ + CH3", "ωB97M-V": 0.79, "PBE0-D3(BJ)": 0.75, "r²SCAN-D4": 0.58, "B2GP-PLYP-D3(BJ)": 0.69, "CCSD(T)": 0.71}, {"member": "e⁻ + SiMe2F → SiMeF⁻ + CH3", "ωB97M-V": 1.95, "PBE0-D3(BJ)": 1.99, "r²SCAN-D4": 1.89, "B2GP-PLYP-D3(BJ)": 2.0, "CCSD(T)": 1.94}, {"member": "e⁻ + GeMe2F → GeMeF⁻ + CH3", "ωB97M-V": 1.0, "PBE0-D3(BJ)": 1.01, "r²SCAN-D4": 0.87, "B2GP-PLYP-D3(BJ)": 1.02, "CCSD(T)": 1.0}, {"member": "e⁻ + SnMe2F → SnMeF⁻ + CH3", "ωB97M-V": 0.43, "PBE0-D3(BJ)": 0.4, "r²SCAN-D4": 0.26, "B2GP-PLYP-D3(BJ)": 0.35, "CCSD(T)": 0.36}], "agreement": {"margin": 0.05, "all methods": {"on_each_member's_sign": {"agree": 6, "disagree": 0}, "on_each_pair's_order": {"agree": 15, "disagree": 0}}, "PBE0-D3(BJ) against ωB97M-V": {"on_each_member's_sign": {"agree": 6, "disagree": 0}, "on_each_pair's_order": {"agree": 15, "disagree": 0}, "mean_difference": 0.00333, "mean_absolute_difference_as_percent_of_the_mean_size": 1.6, "mean_absolute_difference_in_changes_between_members_as_percent_of_their_mean_size": 2.5}, "r²SCAN-D4 against ωB97M-V": {"on_each_member's_sign": {"agree": 6, "disagree": 0}, "on_each_pair's_order": {"agree": 15, "disagree": 0}, "mean_difference": -0.138, "mean_absolute_difference_as_percent_of_the_mean_size": 8.4, "mean_absolute_difference_in_changes_between_members_as_percent_of_their_mean_size": 4.0}, "B2GP-PLYP-D3(BJ) against ωB97M-V": {"on_each_member's_sign": {"agree": 6, "disagree": 0}, "on_each_pair's_order": {"agree": 15, "disagree": 0}, "mean_difference": -0.0133, "mean_absolute_difference_as_percent_of_the_mean_size": 2.8, "mean_absolute_difference_in_changes_between_members_as_percent_of_their_mean_size": 4.8}, "CCSD(T) against ωB97M-V": {"on_each_member's_sign": {"agree": 6, "disagree": 0}, "on_each_pair's_order": {"agree": 15, "disagree": 0}, "mean_difference": -0.0417, "mean_absolute_difference_as_percent_of_the_mean_size": 2.9, "mean_absolute_difference_in_changes_between_members_as_percent_of_their_mean_size": 4.2}}}]}